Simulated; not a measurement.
{"material": "amorphous SiO₂/largely crystalline HfO₂ with an oxide layer of 75% Tc and 25% Ba", "family": "dipole layers between amorphous silica and largely crystalline hafnia", "design": {"dopant": "Tc", "codopant": "Ba", "share": 25}, "added_cations_1e14_per_cm2": {"Ba": 1.81, "Tc": 5.44}, "method": "Learned potentials made this structure. NEP89 quenched the two films, and PET-MAD relaxed them, and then, with every mass set to 25 u, melted the middle of the stack at 5000 K, held it at 3200 K for 4.5 ps, cooled it to 1400 K in 9 ps and then to 100 K, and relaxed it. r²SCAN at 500 eV (PAW, Γ point, dipole correction) then relaxed it for up to 12 steps, towards 0.12 eV/Å. Atoms tagged 0 stayed where the potentials put them, and those tagged 2 moved as one body. The undoped stacks' and crystalline oxides' values were calculated beforehand in the DFT code, with the same PAW files. A threshold shift is the vacuum step of a blank, which is the same stack with a layer of HfO₂, less this stack's. In trials with Tc alone, no chain of bonds joined the silica to the hafnia in 8 of 11 cells. The shift of such a cell is that of two separate faces with the oxide between them, and not of a bonded gate stack.", "check_against_measurements": "This method missed its check: for six elements, differences between mean shifts were 0.32 V off, where 0.25 was allowed and predicting no change gives 0.44. That supports a large change's direction, and not its size. The other quantities are unchecked. No measured shift was compared for Ba. No measured shift was compared for Tc.", "limits": "There is no silicon channel, gate metal or fixed charge, and the layer was put at the interface by hand. The potentials have no explicit long-range electrostatics. PET-MAD's energies favour large dipoles more than r²SCAN's do, so it probably exaggerates differences between layers. The slab's free faces can set its gap. The melt's height is fixed by an assumed volume for each oxide, which the added thickness mostly repeats.", "note": "This is one small glass. Its step scatters from glass to glass by 0.6 to 1.2 V, depending on the layer, so only the mean of many is a prediction. A state's shares are as the DFT code divides it among the atoms, and another division would give other shares.", "zero_of_the_shifts": "The blank only adds HfO₂ to HfO₂, which should shift nothing, yet its vacuum step lies 0.26 ± 0.05 V from that of the stack with no layer, for an unknown cause. So the zero of these shifts is unsure by about that much, and those from the blank were mostly more negative than the measured ones.", "r2SCAN": {"vacuum_step_hafnia_less_silica_eV": 0.227, "slab_gap_eV": 1.514, "highest_filled_state_shares": {"O": 0.95, "Si": 0.0, "Hf": 0.04, "Tc": 0.0, "Ba": 0.0}, "lowest_empty_state_shares": {"O": 0.46, "Si": 0.0, "Hf": 0.04, "Tc": 0.5, "Ba": 0.0}, "threshold_shift_V": -1.522, "largest_force_left_eV_per_angstrom": 0.118, "dopants": {"Ba": {"effective_coordination_number": 6.54, "oxygen_bond_angstrom": 2.741, "share_of_its_oxygens_on_Si": 0.07, "share_of_its_oxygens_on_Hf": 0.57}, "Tc": {"effective_coordination_number": 4.07, "oxygen_bond_angstrom": 1.728, "share_of_its_oxygens_on_Si": 0.0, "share_of_its_oxygens_on_Hf": 0.48}}, "Si_O_Si_bridges": 48, "oxygens_on_one_Si": 0, "O_O_bonds": 0}, "structure_from_the_learned_potentials": {"cell_angstrom": [10.5, 10.5, 32.0], "elements": "O O Si O O O O Si O O O Si O O O Si O Si Si O O O O O O O Si O Si Si O O O Si O O Si O Si O Si O O O O Si O O Si O Si O O O O Si O O Si O O Si Si O O Si Si O Si Si O O O O Hf O O O O O O O O O Hf Hf O Hf Hf O O Hf O Hf O O O Hf O Hf Hf O O O O O O Hf Hf O O O Hf Hf O O Hf O Hf O O Hf O O O Hf O O O O Hf Hf O Hf O O O Hf O O O O Hf Hf Tc O O O O Tc O O O O O Tc O Ba O O O O Tc O Tc O O O Tc O O Ba O O O", "tags": "1000100110000110010010110010011010101111100110011111001110000100111100112212111222122212111221121121212122212211121212112222122111122211211121211111111111111111111111111111111", "positions_angstrom": [[6.437, 8.972, 10.067], [10.329, 9.98, 5.603], [3.38, 1.358, 6.306], [6.757, 5.049, 8.5], [0.606, 9.416, 10.19], [6.169, 8.656, 5.803], [4.841, 9.188, 7.985], [3.584, 9.175, 11.94], [5.443, 5.313, 12.901], [3.032, 5.545, 5.378], [8.821, 7.913, 5.679], [7.364, 7.682, 6.346], [7.902, 3.769, 6.531], [8.558, 7.3, 10.311], [3.479, 1.94, 10.655], [0.332, 0.782, 6.421], [10.494, 8.426, 7.711], [4.317, 2.031, 9.268], [10.331, 9.633, 8.8], [9.469, 2.91, 8.527], [9.11, 4.008, 10.805], [4.723, 3.605, 9.127], [5.382, 6.123, 10.468], [5.461, 0.862, 9.439], [10.488, 4.592, 6.823], [1.016, 7.548, 5.412], [10.259, 3.464, 9.809], [3.54, 8.05, 6.04], [9.413, 3.357, 6.966], [5.606, 6.706, 12.02], [9.633, 2.01, 22.569], [0.295, 0.471, 8.025], [0.573, 2.353, 10.668], [10.304, 8.426, 6.081], [4.513, 7.876, 12.368], [1.853, 0.997, 5.985], [0.506, 9.388, 11.812], [7.114, 7.276, 12.378], [3.69, 1.724, 12.252], [7.587, 3.684, 13.111], [0.682, 1.987, 12.246], [9.912, 2.078, 6.099], [6.963, 6.157, 6.042], [6.422, 3.82, 10.933], [0.812, 4.609, 9.304], [3.625, 4.202, 6.144], [1.872, 6.428, 7.543], [2.0, 8.881, 12.234], [7.803, 8.425, 9.389], [3.853, 9.382, 10.351], [5.786, 4.693, 9.736], [0.242, 0.417, 12.39], [3.558, 1.579, 7.913], [3.666, 2.724, 5.454], [4.922, 2.683, 12.795], [5.149, 9.751, 9.453], [3.969, 0.147, 12.583], [4.324, 0.111, 5.839], [2.386, 6.914, 6.059], [5.187, 4.408, 6.511], [7.48, 7.823, 7.946], [8.694, 7.191, 11.942], [4.714, 9.126, 6.384], [2.556, 3.998, 7.367], [9.794, 8.374, 12.323], [8.994, 4.149, 12.403], [6.045, 3.842, 12.508], [2.2, 2.169, 12.845], [6.7, 4.818, 6.888], [1.29, 4.928, 7.779], [9.253, 5.768, 12.609], [8.761, 9.719, 9.206], [6.45, 5.753, 26.558], [1.2, 8.507, 24.797], [8.18, 3.667, 22.311], [1.191, 5.779, 24.606], [6.757, 2.387, 18.876], [2.785, 6.528, 18.694], [1.741, 8.639, 17.225], [4.704, 8.509, 24.786], [4.702, 0.534, 24.601], [6.45, 0.503, 26.553], [6.903, 1.96, 22.405], [2.947, 5.754, 26.552], [9.952, 9.627, 25.095], [8.198, 1.79, 26.19], [2.78, 4.189, 23.04], [8.199, 7.038, 26.188], [1.25, 10.132, 22.009], [0.221, 9.786, 20.163], [8.173, 8.032, 20.553], [4.7, 1.791, 26.184], [4.698, 3.257, 24.795], [5.086, 0.897, 22.475], [6.434, 4.398, 23.05], [9.95, 8.191, 26.622], [3.238, 6.09, 21.167], [8.318, 0.47, 22.471], [6.448, 8.194, 26.61], [4.584, 4.924, 22.29], [4.699, 7.044, 26.179], [4.47, 2.785, 21.775], [6.447, 2.944, 26.619], [2.977, 9.058, 14.75], [1.196, 3.254, 24.795], [9.947, 5.75, 26.558], [8.206, 8.504, 24.797], [1.329, 8.354, 19.329], [9.945, 4.373, 25.088], [9.946, 2.942, 26.615], [5.603, 4.664, 20.403], [9.971, 4.399, 23.017], [6.747, 6.569, 20.512], [2.946, 4.375, 25.088], [4.453, 1.319, 15.294], [2.953, 8.193, 26.609], [3.826, 7.999, 21.369], [9.953, 0.501, 26.567], [8.604, 9.521, 19.355], [1.164, 4.306, 20.845], [2.947, 2.943, 26.615], [2.953, 9.626, 25.084], [8.205, 0.528, 24.61], [4.701, 5.778, 24.602], [8.146, 5.377, 21.262], [1.198, 1.79, 26.187], [2.954, 0.502, 26.552], [5.068, 0.699, 20.45], [1.029, 4.545, 18.098], [6.467, 9.968, 22.909], [5.066, 9.836, 18.93], [6.45, 4.375, 25.089], [8.196, 3.25, 24.795], [1.196, 7.04, 26.186], [3.241, 3.892, 19.321], [3.145, 9.189, 19.652], [8.197, 5.778, 24.606], [1.084, 3.148, 22.487], [8.285, 8.419, 15.595], [3.342, 9.776, 22.671], [1.195, 0.532, 24.606], [9.982, 9.69, 22.922], [6.456, 9.626, 25.084], [4.886, 2.85, 19.849], [1.924, 5.182, 19.424], [9.076, 3.09, 20.258], [8.923, 3.484, 17.59], [4.483, 8.934, 17.083], [10.449, 9.964, 15.432], [3.123, 8.252, 16.209], [6.93, 9.753, 18.356], [10.207, 3.149, 13.021], [0.24, 7.202, 15.397], [5.376, 8.188, 20.002], [0.598, 6.542, 19.8], [3.443, 1.831, 16.537], [5.459, 6.842, 22.095], [0.394, 4.586, 15.641], [6.065, 4.196, 16.767], [5.948, 6.766, 15.854], [1.723, 8.214, 21.456], [2.046, 0.889, 16.488], [8.501, 2.375, 18.804], [3.164, 6.592, 15.898], [6.87, 5.688, 16.753], [7.025, 6.276, 18.416], [2.955, 3.446, 16.247], [9.849, 8.511, 17.919], [9.88, 8.533, 16.091], [8.209, 0.536, 20.513], [8.409, 5.547, 15.976], [10.058, 6.871, 22.293], [4.273, 1.497, 18.117], [1.781, 1.491, 21.707], [9.268, 0.949, 18.196]]}, "structure_after_r2SCAN": {"cell_angstrom": [10.5, 10.5, 32.0], "elements": "O O Si O O O O Si O O O Si O O O Si O Si Si O O O O O O O Si O Si Si O O O Si O O Si O Si O Si O O O O Si O O Si O Si O O O O Si O O Si O O Si Si O O Si Si O Si Si O O O O Hf O O O O O O O O O Hf Hf O Hf Hf O O Hf O Hf O O O Hf O Hf Hf O O O O O O Hf Hf O O O Hf Hf O O Hf O Hf O O Hf O O O Hf O O O O Hf Hf O Hf O O O Hf O O O O Hf Hf Tc O O O O Tc O O O O O Tc O Ba O O O O Tc O Tc O O O Tc O O Ba O O O", "tags": "1000100110000110010010110010011010101111100110011111001110000100111100112212111222122212111221121121212122212211121212112222122111122211211121211111111111111111111111111111111", "positions_angstrom": [[6.445, 8.972, 10.063], [10.329, 9.98, 5.603], [3.38, 1.358, 6.306], [6.757, 5.049, 8.5], [0.626, 9.395, 10.176], [6.169, 8.656, 5.803], [4.841, 9.188, 7.985], [3.613, 9.161, 11.954], [5.473, 5.298, 12.873], [3.032, 5.545, 5.378], [8.821, 7.913, 5.679], [7.364, 7.682, 6.346], [7.902, 3.769, 6.531], [8.566, 7.291, 10.295], [3.482, 1.936, 10.645], [0.332, 0.782, 6.421], [10.494, 8.426, 7.711], [4.325, 2.028, 9.264], [10.331, 9.633, 8.8], [9.469, 2.91, 8.527], [9.136, 3.969, 10.835], [4.723, 3.605, 9.127], [5.405, 6.112, 10.454], [5.468, 0.86, 9.43], [10.488, 4.592, 6.823], [1.016, 7.548, 5.412], [10.265, 3.456, 9.814], [3.54, 8.05, 6.04], [9.413, 3.357, 6.966], [5.639, 6.689, 12.004], [10.651, 1.356, 22.479], [0.295, 0.471, 8.025], [0.606, 2.327, 10.627], [10.304, 8.426, 6.081], [4.55, 7.857, 12.324], [1.853, 0.997, 5.985], [0.538, 9.353, 11.802], [7.138, 7.271, 12.362], [3.71, 1.716, 12.237], [7.604, 3.654, 13.1], [0.698, 1.955, 12.2], [9.912, 2.078, 6.099], [6.963, 6.157, 6.042], [6.43, 3.79, 10.923], [0.813, 4.605, 9.299], [3.625, 4.202, 6.144], [1.872, 6.428, 7.543], [2.031, 8.86, 12.238], [7.81, 8.421, 9.39], [3.867, 9.39, 10.359], [5.797, 4.679, 9.739], [0.276, 0.388, 12.363], [3.558, 1.579, 7.913], [3.666, 2.724, 5.454], [4.925, 2.679, 12.793], [5.155, 9.749, 9.456], [3.985, 0.149, 12.572], [4.324, 0.111, 5.839], [2.386, 6.914, 6.059], [5.187, 4.408, 6.511], [7.48, 7.823, 7.946], [8.719, 7.166, 11.929], [4.714, 9.126, 6.384], [2.556, 3.998, 7.367], [9.826, 8.344, 12.3], [9.032, 4.125, 12.443], [6.073, 3.824, 12.505], [2.212, 2.157, 12.839], [6.7, 4.818, 6.888], [1.29, 4.928, 7.779], [9.263, 5.751, 12.577], [8.764, 9.719, 9.205], [7.49, 5.113, 26.464], [2.24, 7.867, 24.703], [9.207, 2.997, 22.246], [2.231, 5.139, 24.512], [7.797, 1.59, 18.834], [3.681, 5.797, 18.466], [2.715, 8.052, 17.121], [5.743, 7.869, 24.692], [5.742, -0.106, 24.506], [7.49, -0.137, 26.459], [7.936, 1.293, 22.257], [3.987, 5.114, 26.458], [10.992, 8.987, 25.001], [9.238, 1.15, 26.096], [3.825, 3.528, 22.937], [9.238, 6.399, 26.094], [2.297, 9.447, 21.896], [1.28, 9.048, 20.04], [9.217, 7.321, 20.443], [5.74, 1.152, 26.09], [5.738, 2.617, 24.701], [6.1, 0.195, 22.37], [7.461, 3.731, 22.947], [10.989, 7.552, 26.528], [4.321, 5.412, 20.994], [9.353, -0.184, 22.384], [7.487, 7.554, 26.515], [5.621, 4.228, 22.172], [5.739, 6.404, 26.085], [5.482, 2.091, 21.651], [7.487, 2.304, 26.525], [3.694, 8.883, 14.653], [2.235, 2.615, 24.7], [10.986, 5.11, 26.464], [9.245, 7.864, 24.703], [2.403, 7.587, 19.256], [10.985, 3.734, 24.994], [10.986, 2.302, 26.521], [6.667, 3.949, 20.267], [11.017, 3.74, 22.921], [7.804, 5.837, 20.37], [3.986, 3.735, 24.994], [5.423, 0.831, 15.157], [3.993, 7.553, 26.515], [4.921, 7.302, 21.245], [10.993, -0.139, 26.472], [9.665, 8.817, 19.276], [2.207, 3.577, 20.742], [3.987, 2.303, 26.52], [3.992, 8.986, 24.99], [9.245, -0.112, 24.516], [5.74, 5.139, 24.508], [9.196, 4.671, 21.142], [2.238, 1.15, 26.092], [3.994, -0.138, 26.457], [6.092, -0.022, 20.322], [1.972, 3.729, 18.043], [7.503, 9.309, 22.809], [6.137, 9.128, 18.815], [7.489, 3.735, 24.995], [9.236, 2.61, 24.701], [2.236, 6.401, 26.092], [4.285, 3.233, 19.206], [4.232, 8.41, 19.488], [9.237, 5.138, 24.512], [2.117, 2.478, 22.415], [9.157, 7.44, 15.623], [4.408, 9.14, 22.536], [2.235, -0.108, 24.512], [11.022, 9.038, 22.808], [7.496, 8.986, 24.99], [5.925, 2.158, 19.744], [2.913, 4.439, 19.294], [10.135, 2.372, 20.167], [9.87, 2.727, 17.513], [5.45, 8.589, 16.838], [11.288, 9.039, 15.281], [4.049, 7.949, 15.999], [7.998, 9.02, 18.24], [10.238, 3.082, 12.999], [1.143, 6.258, 15.455], [6.455, 7.463, 19.842], [1.618, 5.807, 19.758], [4.457, 1.352, 16.43], [6.536, 6.138, 21.952], [1.196, 3.586, 15.643], [6.919, 3.337, 16.859], [6.781, 5.859, 15.837], [2.811, 7.528, 21.35], [3.005, 0.484, 16.379], [9.535, 1.605, 18.757], [4.222, 6.366, 15.492], [7.777, 4.793, 16.659], [8.147, 5.46, 18.249], [4.016, 2.98, 16.156], [10.836, 7.696, 17.837], [10.77, 7.63, 16.038], [9.269, -0.151, 20.405], [9.186, 4.542, 15.685], [11.06, 6.21, 22.223], [5.277, 0.928, 17.98], [2.777, 0.811, 21.607], [10.354, 0.214, 18.119]]}, "run_times": ["melt and quench of 2 cells with the learned potential PET-MAD, 64 runs (175 atoms): 2,248 to 10,662 s each on 4 vCPUs (AMD EPYC, Intel Xeon).", "r²SCAN relaxation, 127 runs (175 atoms): 218 to 2,602 s each on 16 vCPUs (AMD EPYC, Intel Xeon).", "HSE06 single point, 2 runs (175 atoms): 895 to 1,028 s each on 16 vCPUs (AMD EPYC)."]}